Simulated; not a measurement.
{"formula": "Sr2GaNbO6", "space_group": "I4/m", "property": "surface energy and band edges", "of": {"face": "(1 0 0)", "termination": "2 O, with Sr2GaNbO2 at 1.23 Å beneath it as cut"}, "method": {"name": "r²SCAN on a slab, with HSE06 for the band edges that are marked so", "program": "dft", "known_error": "In our tests on ten faces, ionisation energies were on average 0.4 eV off in HSE06 and 0.8 in r²SCAN, and up to 1.1 and 1.7 too low (MgO), and seven faces' affinities 0.3 and 0.4 eV off on average, and up to 0.9 and 1.2; the surface energy is untested."}, "notes": ["The band edges are the crystal's own, and leave out the face's states in the gap.", "The cut breaks 27.2 Sr–O (2.78 to 2.95 Å), 4.5 Ga–O (1.98 Å) and 4.5 Nb–O (1.98 Å) bonds per nm², for the two new faces together.", "The slab is bare and stoichiometric. A learned potential (PET-OMat) chose its cut and starting positions, from which r²SCAN relaxed it, with its middle held. A reconstruction may have been missed.", "The remaining notes are on the crystal's structure and ground state.", "In a wide-gap oxide of Ti, V, Nb, Ta, Mo or W, the gap in r²SCAN is typically 0 to 15% below the measured edge of absorption, by our tests."], "caution": "Some of these results are doubtful; see the notes after them.", "structure": {"cell": {"a": 5.562, "c": 7.929}, "sites": [["Sr", "4d", 0, 0.5, 0.25], ["Ga", "2a", 0, 0, 0], ["Nb", "2b", 0, 0, 0.5], ["O", "4e", 0, 0, 0.2501], ["O", "8h", 0.2218, 0.2779, 0]], "relaxed_in": "r²SCAN", "starting_structure": "a calculated one from the Materials Cloud three-dimensional crystals database, as copied in the data set Massive Atomic Diversity", "slab": {"atoms": 60, "thickness_A": 16.7, "surface_cell": {"a": 5.56, "b": 7.93, "gamma": 90.0}}}, "values": {"surface_energy_J_per_m2": 1.38, "ionisation_energy_eV": 6.82, "electron_affinity_eV": 2.92, "ionisation_energy_hse06_eV": 7.54, "electron_affinity_hse06_eV": 2.58, "gap_at_face_eV": 3.18, "filled_surface_states_above_valence_top_eV": 0.72, "tensile_surface_stress_averaged_over_directions_N_per_m": 0.2, "outer_atoms_move_out_from_slab_middle_A": {"O": -0.19}}, "ground_state": {"method": "r²SCAN", "program": "dft", "energy_above_hull_meV_per_atom": 0, "magnetic_order": "none"}, "notes_on_the_results": {"notes": ["The surface stress isn't converged with thickness: a thinner slab gives 0.0 N/m.", "Another cut of this face gives 1.31 J/m²."]}, "run_times": {"this_property": ["The learned potential PET-OMat, first guess at the structure, which DFT may not use (10 atoms): 14 s on 4 vCPUs (AMD EPYC).", "The learned potential PET-OMat, screening and relaxations of candidate slabs, 4 runs (at most 128 atoms): from 52 s (1 face) to 9.7 min (12 faces) on 16 vCPUs, summing to 14 min.", "r²SCAN relaxation in a fixed cell, 8 runs (cell with vacuum): from 12 s (30 atoms, 9 k-points, 5 steps) to 74 s (100 atoms, 6 k-points, 9 steps) on 16 vCPUs (AMD EPYC), summing to 4.1 min.", "r²SCAN single point, 10 runs: from 10 s (20 atoms, 72 k-points) to 63 s (100 atoms, 12 k-points, cell with vacuum) on 16 vCPUs (AMD EPYC), summing to 3.9 min.", "r²SCAN single point, 6 runs: from 10 s (10 atoms, 108 k-points) to 33 s (40 atoms, 6 k-points, cell with vacuum) on 4 vCPUs (AMD EPYC), summing to 2.1 min.", "r²SCAN single point with band energies, 4 runs (cell with vacuum): from 33 s (50 atoms, 16 k-points, bands at 20 k-points) to 97 s (100 atoms, 12 k-points, bands at 22 k-points) on 16 vCPUs (AMD EPYC), summing to 4.0 min.", "r²SCAN single point with band energies (10 atoms, 4×4×4 k-mesh, bands at 1 k-point): 6 s on 4 vCPUs (AMD EPYC).", "HSE06 single point with band energies (10 atoms, 4×4×4 k-mesh, bands at 4 k-points): 14 s on 16 vCPUs (AMD EPYC).", "HSE06 single point, 4 runs (cell with vacuum): from 2.3 min (30 atoms, 9 k-points) to 39 min (60 atoms, 6 k-points) on 16 vCPUs (AMD EPYC), summing to 52 min.", "Together these used 21 vCPU-hours.", "These runs were for 4 cuts of its faces together."]}}